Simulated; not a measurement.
{"material": "amorphous B₀.₇Hf₀.₃O₁N₀.₄₃ on monolayer MoS₂", "family": "amorphous insulators on monolayer channels", "design": {"channel": "MoS2", "host": "B", "guest": "Hf", "share": 0.3, "nitrogen": 0.3}, "what": "one cell of amorphous B₀.₇Hf₀.₃O₁N₀.₄₃", "formula": "Hf15B35N21O51", "method": "Quenched from the melt with the learned potential PET-MAD, which also gave the vibrations, and relaxed with its cell in r²SCAN (our DFT code). The gap with vibrations is from one snapshot, so its difference from the gap at rest is noisy. A gap is at Γ. It passes over one filled level for every 20 anions, and up to as many empty ones that are spread over fewer than ten atoms. The optical permittivity is from r²SCAN in VASP.", "check_against_measurements": {"summary": "This method failed its check, against 20 barriers for holes by photoemission on MoS₂ and WS₂ of one or more layers. A change of insulator was 1.31 eV off (root mean square), where 0.5 was allowed and predicting no change gives 1.28. The values were 1.0 eV off, and the worst, one each of TiO₂ and ZnO, 2.5 eV. Three changes of channel on silica were 0.95 eV off, against 0.57. Six conduction edges by internal photoemission were from 0.4 eV too low to 1.4 eV too high. These figures are from before hydrogen was tethered to the anions in the melt. The channel's gap, which the barrier for electrons subtracts, is unchecked, as are the density, the permittivity and the bonds.", "properties": {}}, "caveats": ["By our own rule, a cell is partly crystallised if its cations' strongest Bragg peak is over half a perfect crystal's. Glassy ones have 0.15 to 0.4 of it, and some lie between.", "The hybrid's gaps of these glasses can miss those of real films by about 2 eV either way. Silica's is 9.9 eV against a measured 8.9 (Afanas'ev and Stesmans, 2000)."], "quench_ps": 14.4, "partly_crystallised": false, "density_g_cm3": 4.825, "optical_permittivity_zz": 3.384, "gap_ev": {"r2scan": 3.858, "hse06": 4.84, "dielectric_dependent_pbe0": 6.016, "dielectric_dependent_pbe0_with_vibrations": 6.112}, "cations": {"B": {"anions_around": 3.0, "median_bond_angstrom": 1.409}, "Hf": {"anions_around": 6.267, "median_bond_angstrom": 2.141}}, "largest_force_left_ev_angstrom": 0.033, "structure_from_learned_potential": {"lattice_angstrom": [[11.326, 0.0, 0.0], [0.0, 11.326, 0.0], [0.0, 0.0, 11.326]], "sites_fractional": [["Hf", 0.0779, 0.7641, 0.8855], ["O", 0.2993, 0.7994, 0.2252], ["N", 0.1531, 0.6276, 0.3313], ["O", 0.4406, 0.6598, 0.5367], ["B", 0.8669, 0.3764, 0.0687], ["O", 0.4844, 0.9012, 0.8018], ["O", 0.7081, 0.0159, 0.5114], ["B", 0.4094, 0.7734, 0.5143], ["B", 0.4652, 0.176, 0.8857], ["Hf", 0.9064, 0.2525, 0.4804], ["O", 0.7207, 0.2131, 0.8024], ["O", 0.2848, 0.0175, 0.8183], ["O", 0.4072, 0.8209, 0.4033], ["B", 0.1569, 0.2273, 0.6451], ["O", 0.1296, 0.7822, 0.0645], ["B", 0.9904, 0.0416, 0.2878], ["N", 0.9624, 0.0825, 0.4065], ["Hf", 0.5536, 0.9819, 0.0841], ["N", 0.7221, 0.2238, 0.4651], ["B", 0.1702, 0.5979, 0.453], ["O", 0.3923, 0.1863, 0.2401], ["N", 0.8887, 0.4558, 0.523], ["O", 0.5791, 0.8435, 0.9839], ["B", 0.2794, 0.4871, 0.6099], ["O", 0.2103, 0.5685, 0.1309], ["N", 0.7871, 0.7553, 0.4571], ["B", 0.6856, 0.3266, 0.217], ["O", 0.02, 0.823, 0.423], ["O", 0.7986, 0.9146, 0.2936], ["N", 0.2563, 0.1437, 0.6357], ["B", 0.3504, 0.9937, 0.9229], ["B", 0.9447, 0.0575, 0.7319], ["O", 0.0369, 0.9301, 0.8823], ["O", 0.4587, 0.6372, 0.0344], ["B", 0.2636, 0.4016, 0.4], ["B", 0.7218, 0.669, 0.5141], ["O", 0.9515, 0.3739, 0.3388], ["N", 0.4318, 0.0832, 0.9715], ["B", 0.2474, 0.8576, 0.6415], ["O", 0.2877, 0.0837, 0.3813], ["Hf", 0.8046, 0.7253, 0.2728], ["Hf", 0.5474, 0.5278, 0.5956], ["N", 0.6604, 0.389, 0.33], ["O", 0.5813, 0.8387, 0.6315], ["B", 0.6464, 0.3225, 0.4389], ["N", 0.6644, 0.003, 0.8696], ["Hf", 0.301, 0.7365, 0.0526], ["O", 0.9499, 0.7464, 0.1954], ["B", 0.9013, 0.4702, 0.4051], ["O", 0.594, 0.4924, 0.0099], ["B", 0.0528, 0.0459, 0.9], ["B", 0.8643, 0.5885, 0.8219], ["O", 0.3804, 0.4221, 0.632], ["O", 0.2557, 0.2552, 0.0441], ["O", 0.3028, 0.4595, 0.886], ["N", 0.6826, 0.6537, 0.6325], ["B", 0.8873, 0.4228, 0.6408], ["B", 0.3343, 0.1882, 0.3423], ["O", 0.2352, 0.6533, 0.9028], ["O", 0.7617, 0.5686, 0.8873], ["O", 0.0823, 0.2168, 0.5464], ["N", 0.2309, 0.4894, 0.4908], ["O", 0.9126, 0.0567, 0.194], ["O", 0.5634, 0.3628, 0.519], ["B", 0.6534, 0.1222, 0.5075], ["Hf", 0.1459, 0.0599, 0.4721], ["O", 0.0655, 0.278, 0.9946], ["N", 0.9866, 0.125, 0.8207], ["O", 0.4805, 0.9033, 0.2211], ["Hf", 0.1832, 0.4297, 0.0138], ["Hf", 0.664, 0.3758, 0.8775], ["O", 0.8426, 0.3533, 0.9534], ["B", 0.887, 0.427, 0.2293], ["B", 0.2623, 0.5559, 0.829], ["B", 0.8051, 0.0027, 0.2068], ["N", 0.7986, 0.3498, 0.1709], ["O", 0.6602, 0.779, 0.8135], ["O", 0.9128, 0.9983, 0.643], ["N", 0.5252, 0.2738, 0.9267], ["Hf", 0.1035, 0.7955, 0.2482], ["O", 0.1923, 0.7794, 0.7275], ["O", 0.1349, 0.0829, 0.9845], ["B", 0.4809, 0.5169, 0.0496], ["B", 0.5997, 0.8915, 0.86], ["O", 0.5363, 0.133, 0.537], ["B", 0.3143, 0.1067, 0.7438], ["Hf", 0.4409, 0.2648, 0.0922], ["O", 0.6017, 0.2625, 0.164], ["N", 0.3721, 0.8508, 0.6181], ["O", 0.9579, 0.4447, 0.123], ["Hf", 0.4147, 0.2513, 0.5752], ["O", 0.6674, 0.5697, 0.4441], ["N", 0.2404, 0.5675, 0.7027], ["N", 0.3228, 0.2914, 0.4231], ["O", 0.0947, 0.98, 0.2757], ["N", 0.9425, 0.68, 0.8332], ["O", 0.8984, 0.3008, 0.6607], ["O", 0.2329, 0.4303, 0.2841], ["N", 0.141, 0.6852, 0.5433], ["B", 0.1865, 0.6721, 0.6596], ["B", 0.3977, 0.8434, 0.2857], ["B", 0.7154, 0.4974, 0.3572], ["B", 0.1535, 0.198, 0.0103], ["N", 0.8335, 0.532, 0.3095], ["O", 0.7096, 0.0268, 0.1408], ["O", 0.3346, 0.8907, 0.9823], ["O", 0.1367, 0.3042, 0.7312], ["N", 0.1612, 0.9033, 0.5611], ["O", 0.8846, 0.4806, 0.7479], ["O", 0.6988, 0.6959, 0.1383], ["B", 0.6485, 0.7571, 0.6928], ["B", 0.1015, 0.8038, 0.5094], ["O", 0.4159, 0.173, 0.7687], ["O", 0.4091, 0.4389, 0.1012], ["B", 0.1977, 0.5429, 0.2506], ["Hf", 0.9884, 0.3274, 0.8319], ["B", 0.6929, 0.1074, 0.833], ["B", 0.4765, 0.8689, 0.6874], ["Hf", 0.8474, 0.9264, 0.4745], ["Hf", 0.6462, 0.6694, 0.9787], ["O", 0.0687, 0.4698, 0.8955], ["O", 0.5915, 0.4559, 0.7469]]}, "structure_after_r2scan": {"lattice_angstrom": [[11.46, -0.233, -0.261], [-0.233, 11.102, -0.291], [-0.261, -0.291, 11.286]], "sites_fractional": [["Hf", 0.0835, 0.7622, 0.8805], ["O", 0.3105, 0.8159, 0.2261], ["N", 0.1616, 0.6325, 0.3208], ["O", 0.4373, 0.6609, 0.5269], ["B", 0.8526, 0.3623, 0.0751], ["O", 0.477, 0.9023, 0.807], ["O", 0.7183, 0.0164, 0.5156], ["B", 0.4154, 0.7784, 0.5076], ["B", 0.4764, 0.1805, 0.888], ["Hf", 0.9062, 0.2442, 0.4849], ["O", 0.7047, 0.2211, 0.7848], ["O", 0.2815, 0.0296, 0.8194], ["O", 0.4334, 0.8291, 0.4013], ["B", 0.1545, 0.2326, 0.6604], ["O", 0.1376, 0.7799, 0.0627], ["B", 0.0081, 0.0336, 0.2992], ["N", 0.9714, 0.0775, 0.4131], ["Hf", 0.5723, 0.0114, 0.0986], ["N", 0.7185, 0.2218, 0.4618], ["B", 0.17, 0.5999, 0.4417], ["O", 0.364, 0.1772, 0.2268], ["N", 0.883, 0.451, 0.5331], ["O", 0.574, 0.859, 0.9917], ["B", 0.277, 0.4863, 0.5955], ["O", 0.2271, 0.5759, 0.1236], ["N", 0.7867, 0.7476, 0.4579], ["B", 0.6765, 0.2921, 0.2161], ["O", 0.0141, 0.8142, 0.4133], ["O", 0.8109, 0.9048, 0.2959], ["N", 0.2551, 0.1556, 0.644], ["B", 0.3496, 0.0025, 0.9221], ["B", 0.9371, 0.0461, 0.7476], ["O", 0.0317, 0.9264, 0.8841], ["O", 0.4611, 0.6462, 0.0371], ["B", 0.2557, 0.4024, 0.384], ["B", 0.715, 0.6672, 0.5136], ["O", 0.9417, 0.3647, 0.3468], ["N", 0.4366, 0.0919, 0.9733], ["B", 0.2479, 0.8631, 0.6359], ["O", 0.3263, 0.0875, 0.4134], ["Hf", 0.8221, 0.7142, 0.2749], ["Hf", 0.5382, 0.5259, 0.5872], ["N", 0.6445, 0.3702, 0.3199], ["O", 0.5758, 0.8481, 0.6363], ["B", 0.6371, 0.3115, 0.4329], ["N", 0.6575, 0.0181, 0.8786], ["Hf", 0.3114, 0.7488, 0.0525], ["O", 0.9586, 0.7384, 0.1874], ["B", 0.8899, 0.46, 0.4145], ["O", 0.595, 0.5062, 0.0052], ["B", 0.0431, 0.0449, 0.9126], ["B", 0.8575, 0.5912, 0.8237], ["O", 0.3728, 0.4174, 0.6156], ["O", 0.2628, 0.2619, 0.0237], ["O", 0.3109, 0.4619, 0.867], ["N", 0.6745, 0.662, 0.6302], ["B", 0.8777, 0.4152, 0.6481], ["B", 0.3306, 0.1851, 0.3378], ["O", 0.2411, 0.654, 0.8971], ["O", 0.7615, 0.5822, 0.8946], ["O", 0.0849, 0.2285, 0.5552], ["N", 0.2249, 0.4899, 0.4765], ["O", 0.9402, 0.0298, 0.1958], ["O", 0.5538, 0.3539, 0.5086], ["B", 0.6556, 0.1184, 0.5092], ["Hf", 0.1613, 0.0727, 0.4773], ["O", 0.07, 0.2901, 0.0061], ["N", 0.9706, 0.1217, 0.8409], ["O", 0.4931, 0.9245, 0.224], ["Hf", 0.2002, 0.4386, 0.9964], ["Hf", 0.6626, 0.3887, 0.8704], ["O", 0.8333, 0.347, 0.9561], ["B", 0.871, 0.4115, 0.2368], ["B", 0.2693, 0.5599, 0.8161], ["B", 0.8278, 0.9848, 0.2064], ["N", 0.7857, 0.3218, 0.1714], ["O", 0.6526, 0.7883, 0.8188], ["O", 0.9141, 0.9837, 0.6522], ["N", 0.5354, 0.2835, 0.9381], ["Hf", 0.1129, 0.7965, 0.2428], ["O", 0.1961, 0.7853, 0.7228], ["O", 0.1282, 0.0868, 0.9973], ["B", 0.4862, 0.5252, 0.0483], ["B", 0.5919, 0.9013, 0.8693], ["O", 0.5413, 0.1239, 0.5381], ["B", 0.3185, 0.1163, 0.7477], ["Hf", 0.4342, 0.2615, 0.0915], ["O", 0.594, 0.2033, 0.1709], ["N", 0.3698, 0.8552, 0.6117], ["O", 0.9369, 0.4391, 0.1364], ["Hf", 0.41, 0.2357, 0.5579], ["O", 0.6579, 0.5584, 0.4427], ["N", 0.242, 0.5699, 0.6906], ["N", 0.3051, 0.2908, 0.4111], ["O", 0.1196, 0.9869, 0.2976], ["N", 0.9436, 0.6792, 0.8209], ["O", 0.8968, 0.2922, 0.6649], ["O", 0.2325, 0.4307, 0.2665], ["N", 0.1391, 0.686, 0.5344], ["B", 0.1874, 0.6748, 0.6511], ["B", 0.4143, 0.8605, 0.2876], ["B", 0.7018, 0.4846, 0.3541], ["B", 0.1527, 0.2063, 0.012], ["N", 0.821, 0.5165, 0.3165], ["O", 0.7395, 0.0132, 0.1351], ["O", 0.3242, 0.9001, 0.9767], ["O", 0.1287, 0.2922, 0.7596], ["N", 0.1604, 0.91, 0.5567], ["O", 0.8622, 0.4712, 0.7582], ["O", 0.7062, 0.704, 0.143], ["B", 0.642, 0.7664, 0.6953], ["B", 0.0977, 0.8046, 0.5021], ["O", 0.4283, 0.1731, 0.7675], ["O", 0.4208, 0.4426, 0.1003], ["B", 0.2064, 0.5474, 0.2393], ["Hf", 0.9771, 0.3256, 0.8438], ["B", 0.6825, 0.118, 0.8283], ["B", 0.4719, 0.8743, 0.6891], ["Hf", 0.8506, 0.9221, 0.4798], ["Hf", 0.6452, 0.686, 0.9825], ["O", 0.0667, 0.4775, 0.8993], ["O", 0.5815, 0.4626, 0.7413]]}, "run_times": ["r²SCAN and HSE06 on the channel in our DFT code, 2 runs (3 to 12 atoms): 8 to 30 s each on 16 vCPUs (AMD EPYC, Intel Xeon).", "melt, quench and vibrations of the glass with PET-MAD, 6 runs (122 atoms): 2,668 to 2,915 s each on 4 vCPUs (AMD EPYC).", "r²SCAN relaxation of the glass in our DFT code, 6 runs (122 atoms): 206 to 900 s each on 16 vCPUs (AMD EPYC).", "levels of the glass in our DFT code, once with HSE06 and twice with dielectric-dependent PBE0, 6 runs (122 atoms): 377 to 585 s each on 16 vCPUs (AMD EPYC, Intel Xeon).", "melt and quench of the film with PET-MAD, 16 runs (148 atoms): 1,436 to 3,678 s each on 4 vCPUs (AMD EPYC, Intel Xeon).", "relaxation of the sheet on the film with PET-MAD and D3, 16 runs (184 atoms): 449 to 815 s each on 4 vCPUs (AMD EPYC).", "r²SCAN+rVV10 relaxation of the stack in our DFT code, 16 runs (184 atoms): 86 to 371 s each on 16 vCPUs (AMD EPYC, Intel Xeon)."]}